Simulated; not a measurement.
{"formula": "ScMnPt2", "space_group": "P4/mmm", "property": "relaxed structure and formation energy", "method": {"name": "r²SCAN", "program": "our DFT code", "known_error": "On magnetic metals in our tests, it missed measured formation enthalpies by 0.08 eV per atom and volumes by 2% on average. Its competing phases and elements may have used any of our builds. Put on one zero, their energies agreed within 0.13 meV per atom in nine of ten, but about one magnetic run in fifty ended in another state."}, "notes": ["A learned potential took the relaxation's first steps, and DFT finished it. No distortion of lower symmetry was looked for, except any that an order of spins or orbitals brings, so the crystal may be unstable against one.", "The values with spin–orbit coupling rest on a further run, with no atom moved and the spins started along c. All the others leave it out. In our tests on six compounds, our DFT code and VASP differed by 0.01 eV per atom on average in the coupling's effect on the formation energy.", "The hull is built from a list of measured and predicted phases of these elements, in the same method. Most of those were relaxed by a learned potential and then loosely by DFT, which in a few left the potential's cell as it was.", "In our tests the cohesive energies of 22 transition metals missed by 0.4 eV per atom on average, and a compound carries its elements' errors in proportion.", "The states at the Fermi level are averaged over about 0.1 eV.", "The formation energy is relative to hcp Sc (ferromagnetic in r²SCAN, unlike the real metal; the moments lower that metal by about 40 meV per Sc atom), antiferromagnetic δ-Mn (lower in r²SCAN than its usual form) and fcc Pt.", "Our list of phases has no other structure of this formula, so none was compared.", "r²SCAN can give a metal moments that are too large, or that the real one lacks, and can choose the wrong order."], "structure": {"cell": {"a": 4.167, "c": 3.67}, "sites": [["Sc", "1a", 0, 0, 0], ["Mn", "1c", 0.5, 0.5, 0], ["Pt", "2e", 0, 0.5, 0.5]], "relaxed_in": "r²SCAN", "before_relaxation": {"source": "a calculated one from the Open Quantum Materials Database", "space_group": "P4/mmm", "cell": {"a": 4.119, "c": 3.765}, "sites": [["Sc", "1a", 0, 0, 0], ["Mn", "1c", 0.5, 0.5, 0], ["Pt", "2e", 0, 0.5, 0.5]]}}, "values": {"formation_energy_eV_per_atom": -1.048, "energy_above_hull_meV_per_atom": 0, "cohesive_energy_eV_per_atom": 5.7, "band_gap_eV": 0.0, "states_at_fermi_level_per_eV_per_atom": 0.3, "unenhanced_sommerfeld_coefficient_mJ_per_K2_per_mol_of_atoms": 0.7, "density_g_per_cm3": 12.77, "volume_Å3_per_atom": 15.93, "magnetic_order": "antiferromagnetic", "kind_of_order_is_decided_in_this_method": true, "net_moment_μB_per_formula_unit": 0.0, "formation_energy_with_spin_orbit_eV_per_atom": -1.026, "band_gap_with_spin_orbit_eV": 0.0, "states_at_fermi_level_with_spin_orbit_per_eV_per_atom": 0.3, "dimensions_of_bonding": 3, "is_polar": false, "nearest_neighbours_Å": {"Mn–Pt": 2.78, "Sc–Pt": 2.78}, "neighbours": {"Sc": "8 Pt at 2.78 Å and 4 Mn at 2.95 Å [cuboctahedron]", "Mn": "8 Pt at 2.78 Å and 4 Sc at 2.95 Å [cuboctahedron]", "Pt": "4 Sc at 2.78 Å, 4 Mn at 2.78 Å and 4 Pt at 2.95 Å [cuboctahedron]"}, "shortest_distances_of_other_pairs_Å": {"Sc–Sc": 3.67, "Mn–Mn": 3.67}, "lowest_mixture_of_other_formulas": [{"formula": "MnPt", "space_group": "P4/mmm", "share_of_atoms": 0.5, "formation_energy_eV_per_atom": -0.76, "structure_is_from": "the Materials Project"}, {"formula": "ScPt", "space_group": "Cmcm", "share_of_atoms": 0.5, "formation_energy_eV_per_atom": -1.32, "structure_is_from": "OQMD"}], "energy_above_that_mixture_meV_per_atom": -8}, "notes_on_the_results": {"notes": ["The ScPt in the mixture lies 15 meV per atom below a measured form, which is in space group Pm-3m (COD 1523662).", "The relaxed crystal is itself among the listed phases, one from OQMD."]}, "run_times": {"relaxation_and_ground_state": ["The learned potential PET-OMat, first guess at the structure, which DFT may not use (4 atoms): 13 s on 4 vCPUs (AMD EPYC).", "Our DFT code, r²SCAN single point, 12 runs (spin-polarised): from 3 s (4 atoms, 128 k-points) to 15 s (8 atoms, 250 k-points, light settings) on 4 vCPUs, summing to 93 s.", "Our DFT code, r²SCAN relaxation, 3 runs (spin-polarised): from 10 s (4 atoms, 588 k-points, 4 steps) to 32 s (8 atoms, 648 k-points, 4 steps) on 4 vCPUs, summing to 70 s.", "Our DFT code, r²SCAN relaxation (4 atoms, 3,380 k-points, spin-polarised, 5 steps): 25 s on 16 vCPUs (Intel Xeon Platinum 8259CL).", "Our DFT code, r²SCAN single point with band energies (8 atoms, 648 k-points, bands at 165 k-points, spin-polarised): 17 s on 16 vCPUs (AMD EPYC).", "Our DFT code, r²SCAN single point with density of states (8 atoms, 200 k-points, 1,600-point k-mesh for the density of states, spin-polarised): 9 s on 16 vCPUs (AMD EPYC).", "Our DFT code, r²SCAN+SOC single point with density of states (8 atoms, 200 k-points, 1,600-point k-mesh for the density of states): 74 s on 16 vCPUs (AMD EPYC).", "Together these used 45 vCPU-minutes."]}}